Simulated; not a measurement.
{"formula": "Mg3CdO4", "space_group": "Pmn2_1", "property": "vacancy", "of": {"defect": "O vacancy", "site": ["O", "2a", 0, 0.1978, 0.6256], "charge": 0}, "method": {"name": "r²SCAN supercell, relaxed in a fixed cell", "program": "dft", "known_error": "In 25 pure metals the vacancy's energy was 0.3 eV from the measured one on average and up to 1.1 eV off, and O's in twelve oxides 0.8 eV and up to 1.9; no alloy or metallic compound was checked, and of magnetic compounds only two oxides, whose O vacancies were 0.3 and 0.9 eV too high."}, "notes": ["It is in a supercell of 64 atoms that repeats every 10.3 Å.", "In the compound the chemical potential of O is at most its element's, and wherever it is lower, the vacancy costs less by as much.", "Only the neutral defect was calculated, though in a crystal with a gap a charged one may cost less.", "An element's sites are numbered in the order in which the structure lists them.", "The remaining notes are on the crystal's structure and ground state.", "The gap in r²SCAN is typically 20 to 30% too narrow, by our tests."], "caution": "The crystal's structure or ground state is in some doubt; see the notes after the results.", "structure": {"cell": {"a": 6.705, "b": 5.798, "c": 5.269}, "sites": [["Mg", "2a", 0, 0.1748, 0], ["Mg", "4b", 0.2488, 0.6642, 0.0006], ["Cd", "2a", 0, 0.8355, 0.5057], ["O", "2a", 0, 0.1978, 0.6256], ["O", "2a", 0, 0.8402, 0.0797], ["O", "4b", 0.2311, 0.3457, 0.127]], "relaxed_in": "r²SCAN", "starting_structure": "a calculated one from the Alexandria database"}, "values": {"formation_energy_with_its_atom_put_in_its_element_eV": 5.05, "the_same_with_no_atom_moved_eV": 5.52, "element_as": "O₂ molecules", "change_of_net_moment_muB": 0.0}, "ground_state": {"method": "r²SCAN", "program": "dft", "energy_above_hull_meV_per_atom": 106, "magnetic_order": "none"}, "notes_on_the_results": {"notes": ["Of the sites that DFT relaxed, the cheapest is O1.", "Relaxing moves the nearest atoms: 3 Mg by 0.12 Å outwards on average; 1 Cd by 0.45 Å inwards.", "The crystal's gap in r²SCAN is 2.77 eV, and the vacancy leaves 2.0 electrons in it, about 1.5 eV above the valence band.", "A learned potential (PET-OMat) gave DFT its first guesses, and found no other low minimum by pushing the atoms around this vacancy. From the undistorted crystal, DFT reached the same energy. Also relaxed: O3, at the same energy (its largest move is Cd's 0.44 Å and its highest filled level lies about 1.5 eV above the valence band); O2, 0.07 eV higher (its largest move is Cd's 0.46 Å and its highest filled level lies about 1.4 eV above the valence band).", "The remaining notes are on the crystal's structure and ground state.", "Another structure of this formula, one built by analogy with a form of Ca₃CdO₄, in space group Cmmm, lies 29 meV per atom below the crystal."]}, "run_times": {"this_property": ["The learned potential PET-OMat, relaxations of a supercell with a vacancy (63 atoms, 3 defect positions): 37 s on 16 vCPUs (AMD EPYC).", "r²SCAN relaxation in a fixed cell, 7 runs (2×2×2 k-mesh): from 12 s (63 atoms, 4 steps) to 22 s (63 atoms, 6 steps) on 16 vCPUs, summing to 1.9 min.", "r²SCAN single point, 16 runs (63 atoms): from 17 s to 40 s (both of those: 2×2×2 k-mesh, spin-polarised) on 16 vCPUs, summing to 7.3 min.", "r²SCAN single point, 4 runs: from 7 s (16 atoms, 32 k-points) to 22 s (63 atoms, 2×2×2 k-mesh) on 4 vCPUs (Intel Xeon), summing to 65 s.", "Together these used 2.7 vCPU-hours.", "Its runs, timed or not, include those on the perfect crystal, but not any shared ones behind its element's energy."]}}